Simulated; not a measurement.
{"formula": "PtSeS", "space_group": "P2_1/m", "property": "refractive index and optical absorption", "method": {"name": "r²SCAN+rVV10 by independent particles, moved to HSE06's gap, without excitons, local fields, phonons or spin–orbit coupling", "program": "dft", "known_error": "In our tests on 54 crystals with direct gaps over 1.2 eV, it missed the refractive index measured below the gap by 3% on average, while Abbe numbers were about a quarter too high, and absorption near the edge was often only half the measured."}, "notes": ["Local fields would lower the index and the absorption most for light polarised perpendicular to its layers. In our tests on four layered semiconductors, that index less the one within the layers was 0.2 to 0.6 too high, so a large birefringence may be half the real one, and a small one many times too small or of the wrong sign. If p, d or f levels of Pt form a band edge, spin–orbit coupling mixes them, which can brighten a weak or forbidden transition, though not one that parity forbids, and can shrink the spread between polarisations.", "The onsets share the error of HSE06's gap. In our tests on nine compounds of Pd, Pt or Ir without moments, none an oxide, fluoride or chloride, HSE06 missed the measured gap by 0.3 eV on average, either way.", "Coordinates of k are in the reciprocal axes of the conventional cell."], "caution": "The crystal's structure or ground state is in some doubt; see the notes after the results.", "structure": {"cell": {"a": 5.269, "b": 3.635, "c": 6.298, "beta": 90.3}, "sites": [["Pt", "2e", 0.0029, 0.25, 0.243], ["Se", "2e", 0.2472, 0.25, 0.5858], ["S", "2e", 0.7664, 0.25, 0.9174]], "relaxed_in": "r²SCAN+rVV10", "starting_structure": "a calculated one from the Alexandria database"}, "values": {"refractive_index_at_long_wavelengths": 4.08, "electronic_permittivity": 16.6, "refractive_index_at_589_nm": 5.14, "refractive_index_at_589_nm_by_polarisation": {"along a": 3.64, "along b": 5.72, "along c": 5.86}, "birefringence_at_long_wavelengths": 0.533, "birefringence_at_589_nm": 2.221, "abbe_number": null, "onset_of_direct_absorption_at_1_per_μm_eV": 1.21, "onset_above_band_gap_eV": 0.53, "onset_of_direct_absorption_at_10_per_μm_eV": 1.66, "direct_absorption_at_589_nm_per_μm": 44, "efficiency_of_an_ideal_solar_cell_0.5_μm_thick_by_direct_absorption_percent": 14.2}, "ground_state": {"method": "r²SCAN+rVV10", "program": "dft", "energy_above_hull_meV_per_atom": 8, "magnetic_order": "none"}, "notes_on_the_results": {"notes": ["Every transition is moved up by 0.45 eV, which makes the least direct gap 1.18 eV, as in HSE06. The band gap in HSE06 is 0.68 eV, and without phonons nothing is absorbed between the two.", "The transition across r²SCAN+rVV10's least direct gap, at a point near k = (0.16, 0.17, −0.2), is forbidden or nearly so: its Kane energy 2|p|²/m is under 0.01 eV. The first transition at that point whose mean Kane energy is 1 eV or more lies 0.53 eV higher.", "Some polarisation reaches 1 per μm at 1.19 eV, and at 1.30 eV all of them do, a spread of 0.11 eV. The first polarisation lies nearly perpendicular to the bc plane and the last at 3° from c, 83° apart.", "Up to 8 eV, the mean ε₂, smoothed by 0.1 eV, has peaks of 24 at 2.3 eV, 19 at 3.5 eV and 6.7 at 6.1 eV.", "Light of 589 nm lies above the direct gap, so the index there is the real part of a complex one, which we haven't tested and which can change fast with the wavelength. The mean index doesn't rise from 656 nm to 486, where it is 5.40 and 3.81, so it has no Abbe number.", "Sunlight (AM1.5G) offers 61.1 mA/cm² above the band gap of 0.68 eV, of which a film 500 nm thick on a mirror, with no reflection at its front, absorbs 39.5 by direct transitions. With only the radiative loss of a perfect absorber with that gap, a film's efficiency would be 14.2%. With so indirect a gap a real film also absorbs with a phonon's help, as silicon does, and could be far more efficient.", "The remaining notes are on the crystal's structure and ground state.", "In r²SCAN+rVV10, a gap as narrow as this crystal's is often half the real one, or less."]}, "run_times": {"this_property": ["HSE06 single point with band energies (6 atoms, 144 k-points, bands at 8 k-points): 18 s on 16 vCPUs (AMD EPYC).", "HSE06 single point (6 atoms, 144 k-points): 16 s on 16 vCPUs (AMD EPYC).", "r²SCAN+rVV10 single point with independent-particle optics (6 atoms, 280 k-points, 140-point k-mesh for the optics, 74 bands, k·p interpolation between the k-points): 42 s on 4 vCPUs (AMD EPYC).", "r²SCAN+rVV10 single point with independent-particle optics (6 atoms, 280 k-points, 1 k-point for the optics, 20 empty bands): 23 s on 4 vCPUs (AMD EPYC).", "Together these used 13 vCPU-minutes."]}}